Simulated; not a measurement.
{"formula": "PdInTiTe3", "space_group": "P2_1/m", "property": "Bader charges", "method": {"name": "r²SCAN+rVV10, with Bader's analysis of the density", "program": "our DFT code", "known_error": "In our tests on over 100 crystals, our DFT code's and VASP's mean charges of an element differed by 0.01 e in the median, and by about 0.3 e at most, in perchlorates, where our DFT code's match a calculation with all the electrons."}, "notes": ["Sites are numbered by element in the order of the structure's list, and are given only where an element's atoms differ by 0.05 e or more.", "A Bader charge is not an oxidation state: in a salt it's usually smaller, and in an alloy it also counts how the atoms share the space.", "Our own script averages the atoms' charges, and gives any maximum of the density on a bond between two like atoms of a non-metal or metalloid to those atoms.", "Electrons between the atoms, as in an electride, count as an atom's unless the density has a maximum there.", "The values leave out spin–orbit coupling."], "structure": {"cell": {"a": 8.334, "b": 3.861, "c": 10.237, "beta": 110.92}, "sites": [["Pd", "2e", 0.0846, 0.25, 0.1082], ["In", "2e", 0.2791, 0.25, 0.7866], ["Ti", "2e", 0.7169, 0.25, 0.679], ["Te", "2e", 0.0683, 0.25, 0.3606], ["Te", "2e", 0.5533, 0.25, 0.3795], ["Te", "2e", 0.7313, 0.25, 0.9502]], "relaxed_in": "r²SCAN+rVV10", "starting_structure": "a calculated one from the Alexandria database"}, "values": {"mean_charges_e": {"Pd": -0.33, "In": 0.59, "Ti": 1.48, "Te": -0.58}, "charges_of_unlike_sites_e": {"Te1": -0.63, "Te2": -0.77, "Te3": -0.35}, "mean_basin_volumes_Å3": {"Pd": 19.4, "In": 25.8, "Ti": 10.9, "Te": 32.6}}, "ground_state": {"method": "r²SCAN+rVV10", "program": "our DFT code", "energy_above_hull_meV_per_atom": 104, "magnetic_order": "none"}, "run_times": {"this_property": ["Our DFT code, r²SCAN+rVV10 single point with Bader charges (12 atoms, 320 k-points): 24 s on 16 vCPUs (AMD EPYC)."]}}